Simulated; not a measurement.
{"formula": "YRhZn3", "space_group": "P2_1/m", "property": "relaxed structure and formation energy", "method": {"name": "r²SCAN", "program": "dft", "known_error": "On alloys and other crystals with few anions or none in our tests, it missed measured formation enthalpies by 0.05 eV per atom and volumes by 1.5% on average. Its competing phases and elements may have used any of our builds. Put on one zero, their energies agreed within 0.13 meV per atom in nine of ten, but about one magnetic run in fifty ended in another state."}, "notes": ["A learned potential took the relaxation's first steps, and DFT finished it. No distortion of lower symmetry was looked for, except any that an order of spins or orbitals brings, so the crystal may be unstable against one.", "The hull is built from a list of measured and predicted phases of these elements, in the same method. Most of those were relaxed by a learned potential and then loosely by DFT, which in a few left the potential's cell as it was.", "In our tests the cohesive energies of 22 transition metals missed by 0.4 eV per atom on average, and a compound carries its elements' errors in proportion.", "The states at the Fermi level are averaged over about 0.1 eV.", "A label such as Zn1 counts that element's sites, in the structure's order.", "The formation energy is relative to hcp Y (ferromagnetic in r²SCAN, unlike the real metal; the moments lower that metal by about 40 meV per Y atom), fcc Rh and hcp Zn.", "Our list of phases has no other structure of this formula, so none was compared."], "values": {"formation_energy_eV_per_atom": -0.511, "energy_above_hull_meV_per_atom": 55, "cohesive_energy_eV_per_atom": 3.31, "band_gap_eV": 0.0, "states_at_fermi_level_per_eV_per_atom": 0.43, "unenhanced_sommerfeld_coefficient_mJ_per_K2_per_mol_of_atoms": 1.01, "density_g_per_cm3": 7.62, "volume_Å3_per_atom": 16.91, "magnetic_order": "none", "dimensions_of_bonding": 3, "is_polar": false, "nearest_neighbours_Å": {"Rh–Zn": 2.48, "Zn–Zn": 2.56, "Y–Rh": 2.88}, "neighbours": {"Y": "4 Rh (2 at 2.88, 1 at 3.04 and 1 at 3.42 Å) and 12 Zn at 2.95 to 3.53 Å", "Rh": "5 Zn (1 at 2.48, 2 at 2.57 and 2 at 2.61 Å), 4 Y (2 at 2.88, 1 at 3.04 and 1 at 3.42 Å) and 2 Rh at 3.30 Å [2 more Zn at 3.34 Å]", "Zn1": "1 Rh at 2.48 Å, 6 Zn (2 at 2.60, 2 at 2.65 and 2 at 3.03 Å) and 4 Y (1 at 2.95, 1 at 3.05 and 2 at 3.07 Å)", "Zn2": "5 Zn at 2.56 to 2.76 Å, 2 Rh at 2.57 and 2.61 Å and 4 Y at 3.09 to 3.53 Å [1 more Rh at 3.34 Å]"}, "shortest_distances_of_other_pairs_Å": {"Y–Y": 3.73}, "lowest_mixture_of_other_formulas": [{"formula": "YRhZn4", "space_group": "F-43m", "share_of_atoms": 0.8, "formation_energy_eV_per_atom": -0.519, "structure_is_from": "Alexandria"}, {"formula": "YRhZn", "space_group": "Pnma", "share_of_atoms": 0.2, "formation_energy_eV_per_atom": -0.753, "structure_is_from": "the Materials Project"}], "energy_above_that_mixture_meV_per_atom": 55}, "structure": {"cell": {"a": 5.356, "b": 5.32, "c": 5.941, "beta": 92.69}, "sites": [["Y", "2e", 0.1446, 0.25, 0.1835], ["Rh", "2e", 0.9088, 0.25, 0.639], ["Zn", "2e", 0.6228, 0.25, 0.9555], ["Zn", "4f", 0.3346, 0.0098, 0.6639]], "relaxed_in": "r²SCAN", "before_relaxation": {"source": "a calculated one from the Alexandria database", "space_group": "P2_1/m", "cell": {"a": 5.468, "b": 5.389, "c": 5.929, "beta": 92.58}, "sites": [["Y", "2e", 0.1449, 0.25, 0.1788], ["Rh", "2e", 0.9154, 0.25, 0.6383], ["Zn", "2e", 0.6242, 0.25, 0.954], ["Zn", "4f", 0.3332, 0.0082, 0.6628]]}}, "notes_on_the_results": {"notes": ["No lower state came from starting with parallel or opposed spins."]}, "run_times": {"relaxation_and_ground_state": ["The learned potential PET-MAD, first guess at the structure, which DFT may not use (10 atoms): 10 s on 4 vCPUs (AMD EPYC).", "r²SCAN single point, 4 runs (10 atoms): from 11 s (200 k-points, light settings) to 17 s (54 k-points, spin-polarised) on 4 vCPUs (AMD EPYC), summing to 55 s.", "r²SCAN single point, 9 runs: from 6 s (10 atoms, 200 k-points, spin-polarised, light settings) to 17 s (20 atoms, 100 k-points, spin-polarised, light settings) on 16 vCPUs (AMD EPYC), summing to 1.8 min.", "r²SCAN relaxation (10 atoms, 224 k-points, 7 steps): 16 s on 16 vCPUs (AMD EPYC).", "r²SCAN single point with band energies (10 atoms, 280 k-points, bands at 371 k-points): 13 s on 16 vCPUs (AMD EPYC).", "Together these used 40 vCPU-minutes."]}}